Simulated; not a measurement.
{"formula": "Ta5Ge3", "space_group": "I4/mcm", "property": "electric field gradients and quadrupole couplings", "method": {"name": "r²SCAN", "program": "dft", "known_error": "In our tests on 74 crystals, 83 quadrupole couplings of various elements lay typically 10% from the measured ones, and within 25% four times in five, though small ones can be far off."}, "notes": ["The gradients are for atoms at rest. Vzz is the tensor's principal value of largest size. A coupling is the size of eQVzz/h, for the isotope's tabulated quadrupole moment Q (Stone, IAEA, INDC(NDS)-0833, 2021). A site's number counts its element's sites in the structure's order.", "Spin–orbit coupling is left out, which can move the gradients at and beside Ta. In our tests it moved some heavy elements' by next to nothing, and Bi's in Bi₂Se₃ by over half."], "caution": "Some of these results are doubtful; see the notes after them.", "values": {"sites": {"Ta1": {"Vzz_1e21_V_per_m2": 11.9, "asymmetry": 0.0, "isotope": "181Ta", "quadrupole_coupling_size_MHz": 911, "highest_NQR_line_MHz": 195}, "Ta2": {"Vzz_1e21_V_per_m2": 11.1, "asymmetry": 0.49, "isotope": "181Ta", "quadrupole_coupling_size_MHz": 847, "highest_NQR_line_MHz": 177}, "Ge1": {"Vzz_1e21_V_per_m2": 5.16, "asymmetry": 0.0, "Vzz_axis": "along c (towards a neighbouring Ta)", "isotope": "73Ge", "quadrupole_coupling_size_MHz": 24.5, "highest_NQR_line_MHz": 4.08}, "Ge2": {"Vzz_1e21_V_per_m2": 8.1, "asymmetry": 0.6, "Vzz_axis": "at right angles to c (towards a neighbouring Ge)", "isotope": "73Ge", "quadrupole_coupling_size_MHz": 38.4, "highest_NQR_line_MHz": 6.21}}}, "structure": {"cell": {"a": 6.627, "c": 12.024}, "sites": [["Ta", "4c", 0, 0, 0], ["Ta", "16l", 0.1609, 0.6609, 0.1539], ["Ge", "4a", 0, 0, 0.25], ["Ge", "8h", 0.364, 0.864, 0]], "relaxed_in": "r²SCAN", "starting_structure": "a calculated one from the Materials Project"}, "ground_state": {"method": "r²SCAN", "program": "dft", "energy_above_hull_meV_per_atom": 0, "magnetic_order": "none"}, "notes_on_the_results": {"notes": ["By Löwdin's projections, Ge1's p orbital along the axis of Vzz holds 1.03 electrons, and the two across it 1.06 each on average; Ge2's p orbital along the axis of Vzz holds 0.92 electrons, and the two across it 1.09 each on average. These counts move charge from anions to cations, so they compare only between sites with like neighbours, and to about 0.03 electron. So small an imbalance says little about the gradient.", "At Ta1 and Ta2, a coarser mesh of k-points may change the gradient by up to a quarter, or by 0.04 × 10²¹ V/m² where it is small."]}, "run_times": {"this_property": ["r²SCAN single point with electric field gradients (16 atoms, 800 k-points): 10 s on 16 vCPUs (AMD EPYC).", "r²SCAN single point with electric field gradients (16 atoms, 392 k-points): 23 s on 4 vCPUs (Intel Xeon).", "r²SCAN single point (16 atoms, 392 k-points): 36 s on 4 vCPUs (Intel Xeon).", "Together these used 6.6 vCPU-minutes."]}}